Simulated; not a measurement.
{"formula": "Rb5GeP3", "space_group": "Pnma", "property": "spin–orbit splittings at the band edges", "method": {"name": "r²SCAN with spin–orbit coupling", "program": "dft", "known_error": "In our tests on 11 semiconductors with no atom heavier than tellurium, r²SCAN's split-off energies were typically 5% under the measured ones (in Carrier and Wei, arXiv:cond-mat/0403409), while its gaps are usually too narrow, and its spin splittings have had only one test against measurement (Sakano et al., arXiv:1205.3005)."}, "notes": ["The bands, and so the gap, were made self-consistent with spin–orbit coupling, with no atom moved.", "The crystal has an inversion, which with time reversal keeps every level twofold, so no band's spins are split.", "Coordinates of k are in the reciprocal axes of the conventional cell."], "caution": "The crystal's structure or ground state is in some doubt; see the notes after the results.", "structure": {"cell": {"a": 13.851, "b": 5.534, "c": 15.164}, "sites": [["Rb", "4c", 0.0539, 0.25, 0.1529], ["Rb", "4c", 0.066, 0.25, 0.4459], ["Rb", "4c", 0.1167, 0.25, 0.6828], ["Rb", "4c", 0.2807, 0.25, 0.287], ["Rb", "4c", 0.3553, 0.25, 0.5455], ["Ge", "4c", 0.2614, 0.25, 0.9261], ["P", "4c", 0.1, 0.25, 0.9057], ["P", "4c", 0.3135, 0.25, 0.0672], ["P", "4c", 0.3665, 0.25, 0.8107]], "relaxed_in": "r²SCAN+rVV10", "starting_structure": "a measured one from the Crystallography Open Database"}, "values": {"r²SCAN_gap_without_the_coupling_eV": 1.0, "r²SCAN_gap_with_the_coupling_eV": 1.0, "valence_top_at": "near k = (0.33, 0, 0)", "conduction_bottom_at": "near k = (0, 0.48, 0)", "valence_spin_splitting_meV": 0, "valence_spin_splitting_coefficient_α_eV_Å": 0, "conduction_spin_splitting_meV": 0, "conduction_spin_splitting_coefficient_α_eV_Å": 0}, "ground_state": {"method": "r²SCAN+rVV10", "program": "dft", "energy_above_hull_meV_per_atom": 0, "magnetic_order": "none"}, "notes_on_the_results": {"notes": ["Without the coupling, neither edge is a threefold level that lies clear of the other bands, so no split-off energy is given.", "The remaining notes are on the crystal's structure and ground state.", "At its size, the gap in r²SCAN+rVV10 is typically 20 to 40% too narrow, by our tests, and can be under half the real one."]}, "run_times": {"this_property": ["r²SCAN single point (36 atoms, 8 k-points): 27 s on 4 vCPUs (AMD EPYC).", "r²SCAN single point (36 atoms, 40 k-points): 22 s on 16 vCPUs (AMD EPYC).", "r²SCAN single point with band energies, 2 runs (36 atoms, 8 k-points): 28 s (bands at 36 k-points) and 33 s (bands at 37 k-points) on 16 vCPUs (AMD EPYC).", "r²SCAN+SOC single point with band energies (36 atoms, 8 k-points, with a search for the band edges over many further k-points): 53 s on 16 vCPUs (AMD EPYC).", "Together these used 38 vCPU-minutes."]}}